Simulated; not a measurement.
{"formula": "MgCoGe", "space_group": "P4/nmm", "property": "vacancy", "of": {"defect": "Co vacancy", "charge": 0}, "method": {"name": "r²SCAN supercell, relaxed in a fixed cell", "program": "dft", "known_error": "In 25 pure metals the vacancy's energy was 0.3 eV from the measured one on average and up to 1.1 eV off; no alloy or metallic compound was checked, and of magnetic compounds only two oxides, whose O vacancies were 0.3 and 0.9 eV too high."}, "notes": ["It is in an antiferromagnetic supercell of 48 atoms that repeats every 9.8 Å.", "In the compound the chemical potential of Co is at most its element's, and wherever it is lower, the vacancy costs less by as much."], "caution": "Some of these results are doubtful; see the notes after them.", "structure": {"origin_choice": 2, "cell": {"a": 3.858, "c": 6.112}, "sites": [["Mg", "2c", 0.25, 0.25, 0.3182], ["Co", "2a", 0.75, 0.25, 0], ["Ge", "2c", 0.25, 0.25, 0.7757]], "relaxed_in": "r²SCAN", "starting_structure": "a calculated one from the Materials Project"}, "values": {"formation_energy_with_its_atom_put_in_its_element_eV": 0.73, "the_same_with_no_atom_moved_eV": 1.04, "element_as": "ferromagnetic fcc Co (space group Fm-3m, lower in r²SCAN than its usual form)", "change_of_net_moment_muB": 0.1}, "ground_state": {"method": "r²SCAN", "program": "dft", "energy_above_hull_meV_per_atom": 0, "magnetic_order": "antiferromagnetic", "kind_of_order_is_decided_in_this_method": false}, "notes_on_the_results": {"notes": ["The energy with no atom moved is rough, since it adds the gain by relaxing as found on the relaxation's coarser k-points.", "Relaxing moves the nearest atoms: 4 Ge by 0.14 Å inwards; 4 Co by 0.08 Å outwards; 4 Mg by 0.06 Å inwards.", "The final run's finer k-points raised the vacancy's energy by 0.08 eV, which is included. A learned potential (PET-OMat) gave DFT its first guess, and found no other low minimum by pushing the atoms around this vacancy.", "The remaining notes are on the crystal's structure and ground state.", "An estimate puts this formula's other structure higher. It rests on a stored DFT result in the DFT code's r²SCAN+rVV10, shifted by a fit to the scale of the DFT code's r²SCAN. Only the shift depends on a structure that a learned potential relaxed.", "The magnetic order is undecided, since the lowest states are too close to rank with confidence. DFT often gives a metal weak moments that the real one lacks, so this one's may not be real."]}, "run_times": {"this_property": ["The learned potential PET-OMat, relaxations of a supercell with a vacancy (47 atoms, 1 defect position): 28 s on 16 vCPUs (AMD EPYC).", "r²SCAN relaxation in a fixed cell, 2 runs (3×3×3 k-mesh, spin-polarised, 4 steps): 43 s (48 atoms) and 50 s (47 atoms) on 16 vCPUs (AMD EPYC).", "r²SCAN single point, 2 runs (6 atoms, spin-polarised): 22 s (216 k-points) and 63 s (1,536 k-points) on 4 vCPUs (Intel Xeon).", "r²SCAN single point, 2 runs (47 atoms, spin-polarised): 96 s (3×3×3 k-mesh) and 3.2 min (192 k-points) on 16 vCPUs (Intel Xeon).", "Together these used 1.9 vCPU-hours.", "Its runs, timed or not, include those on the perfect crystal, but not any shared ones behind its element's energy."]}}